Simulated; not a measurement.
{"material": "amorphous P₁₂Ge₁₁As₉Se₆₈", "family": "selector and phase-change alloys", "design": {"base": "Se", "second": "As", "second_percent": 9, "third": "Ge", "third_percent": 11, "fourth": "P", "fourth_percent": 12}, "nominal_atomic_percent": {"As": 9.0, "Ge": 11.0, "P": 12.0, "Se": 68.0}, "method": "One cell of this glass, which learned potentials quenched from the melt and DFT then relaxed. One cell's values scatter about the glass's. The melts were cooled under a load, which was chosen to bring six trial glasses near their measured densities. So fast a quench leaves more disorder than a real glass has, and the composition may really crystallise or unmix. VASP then calculated the cells in r²SCAN+rVV10 at one k-point, without spin. A cell counts as relaxed if no force is over 0.15 eV/Å. A learned potential proposes how the ions follow a strain or a field, and directions in which it slides are pinned. That can leave one cell's modulus a fifth too high. The moduli are Voigt's averages, an upper bound. Neighbours are counted within 0.4 Å of the sum of their covalent radii but not across four-membered rings, and their means are over the atoms. The mean bond length averages each kind of bond's median. The formation energy is from the elements' crystals and molecules, whose runs had their own cutoff and k-meshes, with no correction. The electrons' responses are plain r²SCAN's. The spectrum is of independent electrons on a finer mesh, with the empty bands raised by HSE06's shift. Tauc's line is fitted where α is 100,000 to 400,000 per cm. The index is at 1550 nm, from that spectrum alone. The index leaves out the defects' absorption, below the Tauc gap or under 0.25 eV in r²SCAN. A nearly gapless cell's index can be a fifth from the others'.", "check_against_measurements": {"summary": "Against measurements on chalcogenide films and glasses, this method's mean error, and its root-mean-square error in a change, were: density 3% low and 4% (32 cases, and 1 with no value); Young's modulus 14% low and 20% (32 cases); index 7% high and 11% (18 cases); dielectric constant κ 4% high and 24% (8 cases, and 2 with no value); Tauc gap 22% low and 29% (27 cases). Over amorphous materials of all sorts, they were 1% high and 2% for 50 bond lengths, and 1% high and 13% for 53 coordination numbers. Between like materials the Tauc gap did no better than predicting no change. There were too few cases to judge dielectric constant κ. No formation energy or thermal conductivity was compared.", "properties": {"density": {"bar": "met", "least_change_taken_as_resolved": "10%"}, "Young's modulus": {"bar": "missed, with an error in a change of 20%, against a bar of 13% and 44% for predicting no change", "least_change_taken_as_resolved": "22%"}, "refractive index": {"bar": "missed, with an error in a change of 11%, against a bar of 3.5% and 22% for predicting no change", "least_change_taken_as_resolved": "13%"}, "mean bond length": {"bar": "missed, with an error in a change of 2.7% among films, against a bar of 2% and 22% for predicting no change", "least_change_taken_as_resolved": "4%"}, "mean coordination number": {"bar": "missed, with an error in a change of 13% (15% among films), against a bar of 10% and 69% for predicting no change", "least_change_taken_as_resolved": "17%"}}, "failed": {"Tauc gap, between like materials": "an error in a change of 29%, against a bar of 9% and 24% for predicting no change"}}, "atoms_in_the_cell": {"As": 9, "Ge": 11, "P": 11, "Se": 66}, "density_g_per_cm3": 4.068, "youngs_modulus_gpa": 16.604, "mean_coordination": 2.433, "mean_bond_length_angstrom": 2.365, "formation_energy_ev_per_atom": -0.072, "static_dielectric_constant": 8.879, "refractive_index": 2.62, "tauc_gap_ev": 1.559, "bulk_modulus_gpa": 12.796, "shear_modulus_gpa": 6.467, "electronic_dielectric_constant": 6.66, "hse06_gap_between_levels_at_gamma_ev": 1.831, "failures": [], "structure_from_the_learned_potential": {"cubic_cell_side_angstrom": 14.15, "positions_angstrom": {"As": [[11.498, 10.272, 13.339], [1.639, 9.106, 1.048], [7.149, 9.97, 11.846], [9.563, 11.46, 6.462], [12.993, 3.023, 13.972], [0.973, 5.69, 9.307], [11.631, 4.804, 2.495], [8.625, 0.854, 0.885], [11.974, 6.902, 7.49]], "Ge": [[7.908, 8.713, 5.095], [6.798, 10.894, 3.177], [4.119, 4.103, 8.392], [3.801, 5.387, 11.464], [3.592, 10.255, 11.806], [1.308, 0.643, 5.657], [9.225, 7.391, 13.423], [5.59, 13.105, 1.312], [3.591, 1.085, 3.09], [13.584, 1.996, 10.532], [5.989, 12.434, 9.933]], "P": [[0.6, 0.009, 13.425], [13.117, 11.1, 10.572], [8.251, 3.876, 12.995], [8.99, 2.381, 6.215], [13.073, 12.337, 6.169], [12.692, 6.057, 4.251], [8.042, 5.654, 1.867], [10.527, 1.403, 3.542], [0.408, 9.762, 4.155], [5.97, 1.067, 7.766], [11.888, 13.241, 1.168]], "Se": [[1.127, 11.591, 9.908], [0.77, 6.276, 3.592], [4.557, 12.461, 11.816], [9.146, 9.159, 7.051], [1.847, 6.709, 11.342], [14.053, 7.711, 8.505], [10.647, 2.487, 8.683], [12.033, 10.185, 8.779], [5.761, 10.741, 1.042], [3.363, 3.283, 10.46], [1.623, 2.48, 2.997], [13.562, 13.873, 4.506], [12.476, 14.027, 13.21], [7.242, 3.71, 0.936], [13.224, 9.292, 11.94], [2.717, 5.843, 7.621], [8.907, 9.774, 3.221], [5.589, 2.114, 3.303], [9.716, 4.452, 9.562], [10.834, 1.073, 5.813], [11.03, 8.334, 0.491], [1.1, 0.342, 7.995], [13.427, 3.984, 11.781], [12.425, 2.602, 3.001], [11.429, 1.004, 10.323], [3.61, 7.849, 1.618], [1.062, 2.095, 0.122], [9.539, 1.962, 13.06], [10.53, 12.044, 8.541], [5.742, 9.663, 4.931], [6.774, 1.732, 9.791], [7.668, 0.47, 6.443], [10.098, 5.188, 13.325], [8.861, 8.357, 11.283], [1.615, 2.972, 5.321], [8.892, 2.947, 3.972], [6.637, 13.292, 3.436], [11.475, 11.342, 4.91], [5.64, 6.51, 10.341], [12.617, 4.905, 6.218], [7.205, 7.309, 0.502], [0.223, 2.534, 8.356], [0.763, 10.915, 6.089], [6.751, 10.265, 9.49], [4.459, 2.393, 6.728], [2.144, 10.858, 13.566], [7.889, 13.84, 10.183], [1.04, 0.371, 11.223], [4.868, 13.272, 7.982], [9.726, 12.826, 0.569], [6.47, 5.745, 3.521], [3.215, 13.662, 4.916], [11.566, 5.915, 9.668], [2.82, 5.721, 0.952], [6.303, 4.9, 8.716], [6.725, 0.165, 13.769], [2.067, 10.682, 2.813], [7.918, 6.349, 5.251], [2.57, 9.77, 9.692], [5.179, 8.587, 12.412], [13.42, 5.178, 0.896], [11.74, 7.928, 4.355], [1.357, 7.89, 5.142], [4.412, 4.811, 13.689], [3.344, 13.799, 1.203], [12.743, 11.139, 1.095]]}}, "structure_relaxed_by_dft": {"cubic_cell_side_angstrom": 14.208, "positions_angstrom": {"As": [[11.56, 10.157, 13.337], [1.681, 9.075, 1.013], [7.171, 10.006, 11.851], [9.628, 11.467, 6.641], [13.018, 3.068, 13.798], [1.147, 5.764, 9.248], [11.619, 4.619, 2.545], [8.615, 0.71, 1.134], [12.35, 7.216, 7.362]], "Ge": [[8.019, 8.749, 5.163], [6.799, 10.966, 3.308], [4.21, 4.091, 8.26], [3.824, 5.262, 11.438], [3.628, 10.33, 11.894], [1.372, 0.723, 5.81], [9.245, 7.282, 13.277], [5.501, 13.119, 1.456], [3.449, 1.101, 3.096], [13.453, 2.113, 10.556], [5.982, 12.61, 10.067]], "P": [[0.422, 14.144, 13.389], [13.255, 11.13, 10.672], [8.27, 3.622, 13.057], [8.97, 2.496, 6.228], [13.222, 12.35, 6.404], [12.782, 5.951, 4.186], [8.141, 5.653, 1.771], [10.449, 1.204, 3.732], [0.329, 9.8, 4.156], [6.138, 1.159, 7.868], [11.848, 13.123, 1.208]], "Se": [[1.15, 11.673, 9.901], [0.783, 6.262, 3.535], [4.559, 12.546, 11.957], [9.265, 9.118, 7.151], [2.022, 6.78, 11.283], [0.176, 7.871, 8.548], [10.806, 2.975, 8.66], [12.102, 10.247, 8.927], [5.748, 10.757, 1.184], [3.252, 3.258, 10.261], [1.4, 2.371, 2.985], [13.58, 13.989, 4.832], [12.355, 13.948, 13.308], [7.251, 3.692, 0.958], [13.42, 9.321, 12.01], [2.903, 5.928, 7.547], [8.971, 9.959, 3.345], [5.384, 2.249, 3.295], [9.799, 5.047, 9.176], [10.998, 1.427, 5.99], [11.119, 8.12, 0.282], [1.554, 0.777, 8.176], [13.795, 4.13, 11.761], [12.143, 2.248, 2.637], [11.104, 1.618, 10.556], [3.625, 7.745, 1.562], [0.937, 1.952, 0.081], [9.602, 1.767, 13.375], [10.561, 12.084, 8.732], [5.839, 9.681, 5.083], [6.919, 1.884, 9.919], [7.87, 0.468, 6.652], [10.072, 5.044, 13.151], [8.853, 8.383, 11.198], [1.54, 3.01, 5.277], [8.811, 2.786, 3.952], [6.556, 13.343, 3.584], [11.583, 11.399, 5.155], [5.77, 6.336, 10.458], [12.838, 5.09, 6.305], [7.271, 7.275, 0.384], [14.011, 2.417, 8.253], [0.807, 10.909, 6.096], [6.733, 10.449, 9.513], [4.94, 2.508, 6.536], [2.255, 10.924, 13.72], [7.898, 13.973, 10.383], [0.676, 0.312, 11.147], [4.881, 13.51, 8.127], [9.672, 12.752, 0.641], [6.595, 5.796, 3.455], [3.196, 13.754, 4.964], [11.671, 6.388, 9.546], [2.806, 5.637, 0.883], [6.407, 4.783, 8.781], [6.695, 0.158, 14.038], [2.056, 10.595, 2.849], [8.087, 6.37, 5.163], [2.627, 9.866, 9.767], [5.21, 8.635, 12.431], [13.417, 5.029, 0.939], [11.654, 7.717, 4.001], [1.171, 7.898, 5.158], [4.403, 4.707, 13.674], [3.25, 13.808, 1.248], [12.652, 11.011, 1.143]]}}, "run_times": ["melt and quench on a learned NEP in LAMMPS, and an anneal on PET-MAD-S 1.6, 6 runs (97 to 103 atoms): 774 to 1,744 s each on 4 vCPUs (AMD EPYC, Intel Xeon).", "r²SCAN+rVV10 relaxation in VASP, 6 runs (97 to 103 atoms): 474 to 2,088 s each on 16 vCPUs (AMD EPYC, Intel Xeon).", "r²SCAN response to a field in VASP, 4 runs (97 to 103 atoms): 1,070 to 3,954 s each on 16 vCPUs (AMD EPYC, Intel Xeon).", "r²SCAN+rVV10 force constants in VASP, 4 runs (97 to 103 atoms): 404 to 796 s each on 16 vCPUs (AMD EPYC, Intel Xeon).", "r²SCAN+rVV10 elastic constants in VASP, 5 runs (97 to 103 atoms): 870 to 2,036 s each on 16 vCPUs (AMD EPYC, Intel Xeon).", "HSE06 levels in VASP, 4 runs (97 to 103 atoms): 220 to 453 s each on 16 vCPUs (AMD EPYC, Intel Xeon).", "r²SCAN optical spectrum in VASP, 4 runs (97 to 103 atoms): 586 to 814 s each on 16 vCPUs (AMD EPYC).", "r²SCAN+rVV10 elastic constants in VASP, with no result: 1,076 s on 16 vCPUs (AMD EPYC)."]}